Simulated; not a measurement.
{"conductor": "Ta (bcc)", "boundary": "Σ51 (772)[1-10] symmetric tilt boundary", "disorientation_deg": 22.8, "series": ["The resistance of grain boundaries in Ta (bcc): symmetric tilt about [1-10]", "The resistance of the Σ51 (772)[1-10] symmetric tilt boundary in cubic conductors"], "method": "Landauer transmission at zero bias between two semi-infinite perfect crystals, from plane-wave PAW DFT in our DFT code, in r²SCAN, PBEsol, LAK (the meta-GGA of Lebeda, Aschebrock and Kümmel) and PBEsol+SOC (with spin–orbit coupling), all on one structure. The junction's potential comes from a slab of 299 atoms, with about 15 Å or more of each crystal, k-points that span 38 Å or more, a Gaussian smearing of 0.1 eV and no search for lower electronic states. Each crystal's potential comes from a bulk run of its own. The plane waves fade out smoothly around 330 eV in r²SCAN, 300 eV in PBEsol, 570 eV in LAK and 300 eV in PBEsol+SOC. The conductance per area, G, is averaged over the electrons' energies at 300 K, with the atoms at rest, and is summed over 158 inequivalent k-points in r²SCAN, which the program refined. With G₁ and G₂ the perfect crystals' ballistic conductances, the specific resistance is 1/G − (1/G₁ + 1/G₂)/2, a formula that takes the arriving electrons' directions to be randomised. 1 fΩ m² is 10⁻¹⁵ Ω m². In r²SCAN, PBEsol, LAK and PBEsol+SOC we left out the program's second self-consistent run, at 300 K and on refined k-points.", "structure_found_by": "The clean boundary is flat, ordered and at 0 K. 2,075 trials on interatomic potentials, ranked by the learned potential PET-MAD, proposed its forms. r²SCAN relaxed the best in a periodic bicrystal, whose boundaries are about 13 Å apart, and this is the lowest that ended soundly, or the simplest that ties with it. It was then set between two perfect crystals at r²SCAN's lattice, which were held at the offset of that bicrystal's grains, and r²SCAN relaxed the 19 Å between them again, in a slab with about 7 Å or more of each.", "tests": "On 15 ordered grain boundaries in 11 conductors, 25 Å of each crystal in the slab changed the resistance by at most 0.5%. Relaxing a region about 10 Å thicker around each of those boundaries changed its resistance by at most 2%. As a second code, SIESTA with TBtrans repeated 200 of our smaller ordered boundaries in PBEsol, on the same structures and by the same formula. Of those, 95 had a guest, and 183 were drawn at random. It gave no result on 2 more. Our DFT code's whole resistance differed from SIESTA's by a median 1.3%, and by at most 20%.", "lab_check": "This method missed its lab check. As a share of what measured polycrystals show for each boundary crossed, which is itself uncertain by up to twofold, the median resistance of clean coincidence boundaries was about 90% in Al, 20% in Cu and 20% in Ni. Against less certain measurements it was about 50% in Au and 80% in Mo. Aluminium's coherent twin resisted 9 times as much as in its one measurement, in each of two programs. Earlier studies by this method missed too, as real boundaries in bulk metals resisted more than the calculated ones.", "doubts": ["Some of these results are doubtful; see the notes after them."], "results": {"r²SCAN": {"specific_resistance_fOhm_m2": 0.806, "conductance_per_fOhm_m2": 0.7198, "perfect_crystal's_ballistic_conductance_per_fOhm_m2": 1.71, "percent_of_channels_reflected": 58.0, "program's_estimate_of_the_k_sum's_error_in_the_conductance_percent": 0.5}, "PBEsol": {"specific_resistance_fOhm_m2": 0.75, "conductance_per_fOhm_m2": 0.7588, "perfect_crystal's_ballistic_conductance_per_fOhm_m2": 1.76, "percent_of_channels_reflected": 56.9, "program's_estimate_of_the_k_sum's_error_in_the_conductance_percent": 0.6}, "LAK": {"specific_resistance_fOhm_m2": 0.88, "conductance_per_fOhm_m2": 0.6695, "perfect_crystal's_ballistic_conductance_per_fOhm_m2": 1.63, "percent_of_channels_reflected": 58.9, "program's_estimate_of_the_k_sum's_error_in_the_conductance_percent": 0.7}, "PBEsol+SOC": {"specific_resistance_fOhm_m2": 0.761, "conductance_per_fOhm_m2": 0.7503, "perfect_crystal's_ballistic_conductance_per_fOhm_m2": 1.75, "percent_of_channels_reflected": 57.1, "program's_estimate_of_the_k_sum's_error_in_the_conductance_percent": 0.6}}, "range_across_methods_as_percent_of_their_mean": 16.4, "resistivity_that_one_such_boundary_across_a_line_every_10_nm_would_add_uOhm_cm": {"r²SCAN": 8.06, "PBEsol": 7.5, "LAK": 8.8, "PBEsol+SOC": 7.61}, "copper_calculated_likewise": {"boundary": "Σ5 (210)[001] symmetric tilt boundary", "specific_resistance_fOhm_m2": {"r²SCAN": 0.142, "PBEsol": 0.14, "LAK": 0.146}, "this_boundary's_over_that": {"r²SCAN": 5.7, "PBEsol": 5.4, "LAK": 6.0}}, "the_boundary": {"about": "In r²SCAN, for the clean boundary in the periodic bicrystal. A bond joins atoms within 3.99 Å. An atom is disturbed if its neighbours lie, as a root mean square, over a tenth of the shortest bond from their places in either grain. The grains are distorted even in their middles, so the bicrystal's two boundaries interact. ", "lattice_constants_A": [3.305, 3.305, 3.305], "energy_J_m2": 1.317, "excess_volume_A3_per_A2": 0.11, "repeat's_area_A2": 110.3, "the_boundary's_plane_is": "no mirror or glide plane", "disturbed_atoms_per_nm2": 33.5, "net_bonds_missing_per_nm2": 1.8, "shortest_distances_A": {"bicrystal": {"Ta–Ta": 2.62}, "bulk": {"Ta–Ta": 2.86}}}, "its_electrons": {"method": "r²SCAN", "percent_reflected_at_0.15_eV_below_the_Fermi_level_at_it_and_0.15_eV_above": [60, 58, 57], "least_and_most_Bader_charge_e": {"between_the_crystals": {"Ta": [-0.31, 0.24]}, "in_the_lower_crystal": {"Ta": -0.01}}}, "structure": {"repeat_in_the_plane_A": [[9.3474, 0.0, 0.0], [0.0, 11.8006, 0.0]], "lower_crystal": {"fills_the_heights_below_A": 3.246, "vectors_A": [[-4.6737, 0.0, 0.0], [0.0, -11.8006, 0.0], [2.3369, -1.6197, 0.3272]], "atoms_A": [["Ta", 8.17, 11.801, 6.355]]}, "atoms_between_A": [["Ta", 5.83, 2.773, 3.406], ["Ta", 1.16, 2.784, 3.416], ["Ta", 8.175, 1.167, 3.725], ["Ta", 3.492, 1.167, 3.73], ["Ta", 1.158, 11.347, 4.072], ["Ta", 5.835, 11.346, 4.063], ["Ta", 3.492, 9.718, 4.41], ["Ta", 8.174, 9.716, 4.404], ["Ta", 5.83, 8.088, 4.726], ["Ta", 1.161, 8.089, 4.744], ["Ta", 8.177, 6.474, 5.061], ["Ta", 3.487, 6.474, 5.064], ["Ta", 1.16, 4.861, 5.391], ["Ta", 5.83, 4.856, 5.349], ["Ta", 3.493, 3.235, 5.703], ["Ta", 8.175, 3.24, 5.698], ["Ta", 5.834, 1.619, 6.013], ["Ta", 1.159, 1.63, 6.042], ["Ta", 8.175, 0.0, 6.341], ["Ta", 3.49, 0.007, 6.356], ["Ta", 5.826, 10.204, 6.667], ["Ta", 1.166, 10.213, 6.675], ["Ta", 8.176, 8.577, 6.989], ["Ta", 3.487, 8.574, 7.006], ["Ta", 5.826, 6.919, 7.334], ["Ta", 1.162, 6.892, 7.388], ["Ta", 8.168, 5.293, 7.646], ["Ta", 3.497, 5.289, 7.649], ["Ta", 5.819, 3.683, 7.94], ["Ta", 1.173, 3.67, 8.011], ["Ta", 8.183, 2.025, 8.331], ["Ta", 3.486, 1.999, 8.336], ["Ta", 5.853, 0.42, 8.646], ["Ta", 1.139, 0.485, 8.694], ["Ta", 8.179, 10.733, 9.014], ["Ta", 3.488, 10.766, 9.041], ["Ta", 5.821, 9.152, 9.219], ["Ta", 1.176, 9.183, 9.229], ["Ta", 8.18, 7.47, 9.472], ["Ta", 3.491, 7.432, 9.505], ["Ta", 5.82, 5.721, 9.967], ["Ta", 8.075, 4.008, 10.154], ["Ta", 3.553, 3.963, 10.206], ["Ta", 1.144, 5.487, 10.294], ["Ta", 5.877, 2.302, 10.495], ["Ta", 1.087, 2.425, 10.677], ["Ta", 8.169, 0.982, 11.369], ["Ta", 1.173, 11.206, 11.44], ["Ta", 5.823, 11.214, 11.488], ["Ta", 8.167, 9.594, 11.514], ["Ta", 3.511, 9.617, 11.55], ["Ta", 1.189, 8.029, 11.586], ["Ta", 5.807, 8.058, 11.597], ["Ta", 3.518, 1.22, 11.74], ["Ta", 8.102, 6.243, 11.844], ["Ta", 3.565, 6.163, 11.917], ["Ta", 5.355, 3.709, 12.641], ["Ta", 2.337, 3.756, 12.71], ["Ta", 8.666, 3.709, 12.779], ["Ta", 1.109, 6.163, 13.503], ["Ta", 5.919, 6.243, 13.576], ["Ta", 1.156, 1.22, 13.68], ["Ta", 8.214, 8.058, 13.823], ["Ta", 3.485, 8.029, 13.834], ["Ta", 1.163, 9.617, 13.87], ["Ta", 5.854, 9.594, 13.906], ["Ta", 8.198, 11.214, 13.932], ["Ta", 3.501, 11.206, 13.98], ["Ta", 5.852, 0.982, 14.051], ["Ta", 3.587, 2.425, 14.743], ["Ta", 8.144, 2.302, 14.925], ["Ta", 3.53, 5.487, 15.127], ["Ta", 1.12, 3.963, 15.214], ["Ta", 5.946, 4.008, 15.267], ["Ta", 8.202, 5.721, 15.453], ["Ta", 1.182, 7.432, 15.915], ["Ta", 5.841, 7.47, 15.948], ["Ta", 3.497, 9.183, 16.191], ["Ta", 8.2, 9.152, 16.201], ["Ta", 1.186, 10.766, 16.379], ["Ta", 5.842, 10.733, 16.406], ["Ta", 3.534, 0.485, 16.726], ["Ta", 8.168, 0.42, 16.774], ["Ta", 1.188, 1.999, 17.084], ["Ta", 5.838, 2.025, 17.089], ["Ta", 3.501, 3.67, 17.409], ["Ta", 8.202, 3.683, 17.48], ["Ta", 1.177, 5.289, 17.771], ["Ta", 5.853, 5.293, 17.774], ["Ta", 3.511, 6.892, 18.032], ["Ta", 8.196, 6.919, 18.086], ["Ta", 1.187, 8.574, 18.414], ["Ta", 5.845, 8.577, 18.431], ["Ta", 3.508, 10.213, 18.745], ["Ta", 8.195, 10.204, 18.753], ["Ta", 1.183, 0.007, 19.064], ["Ta", 5.846, 0.0, 19.079], ["Ta", 8.187, 1.619, 19.407], ["Ta", 3.515, 1.63, 19.378], ["Ta", 5.846, 3.24, 19.722], ["Ta", 1.181, 3.235, 19.717], ["Ta", 3.514, 4.861, 20.029], ["Ta", 8.192, 4.856, 20.071], ["Ta", 1.187, 6.474, 20.356], ["Ta", 5.845, 6.474, 20.359], ["Ta", 8.192, 8.088, 20.694], ["Ta", 3.513, 8.089, 20.676], ["Ta", 5.848, 9.716, 21.016], ["Ta", 1.182, 9.718, 21.01], ["Ta", 3.515, 11.347, 21.348], ["Ta", 8.186, 11.346, 21.357], ["Ta", 1.181, 1.167, 21.69], ["Ta", 5.846, 1.167, 21.695], ["Ta", 8.191, 2.773, 22.014], ["Ta", 3.513, 2.784, 22.004]], "upper_crystal": {"fills_the_heights_above_A": 22.174, "vectors_A": [[4.6737, 0.0, 0.0], [0.0, 11.8006, 0.0], [-2.3369, 1.6197, 0.3272]], "atoms_A": [["Ta", 1.178, 0.0, 19.065]]}}, "notes_on_the_results": {"doubts": ["The bicrystal in which it was searched was distorted even in its grains' middles, so thicker grains may have another form."]}, "run_times": ["r²SCAN relaxation between two leads, in our DFT code (199 atoms): 56 s on one H100.", "r²SCAN transmission in our DFT code (299 atoms): 732 s on one H100.", "PBEsol transmission in our DFT code (299 atoms): 758 s on one H100.", "LAK transmission in our DFT code (299 atoms): 1,909 s on one H100.", "PBEsol+SOC transmission in our DFT code (299 atoms): 5,113 s on one H100."]}